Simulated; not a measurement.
{"formula": "Y6OsO12", "space_group": "R-3", "property": "magnetic ground state among collinear orders", "method": {"name": "r²SCAN", "program": "dft", "known_error": "On insulators without a U in our tests, it told rightly whether a magnet has a net moment or is an antiferromagnet in 124 of 135, missed measured ordered moments by 0.4 μB on average, and gave an order to 9 of 22 that really have none. Its competing phases and elements may have used any of our builds. Put on one zero, their energies agreed within 0.13 meV per atom in nine of ten, but about one magnetic run in fifty ended in another state."}, "notes": ["The moments are spins alone, and a site's is that within a sphere whose radius is about 0.4 of its atom's shortest bond. That holds only a third to three quarters of a 4d or 5d ion's spin.", "A label such as O2 counts that element's sites, in the structure's order.", "The values with spin–orbit coupling rest on a further run, with no atom moved and the spins started along c. All the others leave it out.", "The magnetic orders were compared without spin–orbit coupling, which is strong on Os, and can change which is lowest."], "caution": "Some of these results are doubtful; see the notes after them.", "structure": {"cell": {"a": 9.76, "c": 9.317}, "sites": [["Y", "18f", 0.0424, 0.2544, 0.6444], ["Os", "3a", 0, 0, 0], ["O", "18f", 0.0322, 0.2239, 0.4007], ["O", "18f", 0.0396, 0.1843, 0.8892]], "relaxed_in": "r²SCAN", "starting_structure": "a calculated one from the Open Quantum Materials Database"}, "values": {"magnetic_order": "antiferromagnetic", "kind_of_order_is_decided_in_this_method": false, "net_moment_μB_per_formula_unit": 0.0, "site_moments_μB": {"Os": [0.9, -0.9], "O2": [0.1, -0.1, 0.06, -0.06]}, "with_spin_orbit": {"sizes_of_spin_moments_μB": {"Os": 0.86}}, "without_it_on_the_same_k_points": {"sizes_of_spin_moments_μB": {"Os": 0.9}}, "list_of_orders_from_another_structure_or_filling": [{"order": "the ground state's order (spins opposed in none of the Os–Os pairs at 6.40 Å, none at 6.42 Å and all at 6.48 Å)", "energy_meV_per_magnetic_atom": -0.3}, {"order": "parallel spins", "energy_meV_per_magnetic_atom": 0}, {"order": "spins opposed in all of the Os–Os pairs at 6.40 Å, none at 6.42 Å and none at 6.48 Å", "energy_meV_per_magnetic_atom": 1.0}, {"order": "spins opposed in none of the Os–Os pairs at 6.40 Å, all at 6.42 Å and none at 6.48 Å", "energy_meV_per_magnetic_atom": 1.7}]}, "ground_state": {"method": "r²SCAN", "program": "dft", "energy_above_hull_meV_per_atom": 0}, "notes_on_the_results": {"notes": ["By their coarse meshes of k-points, the list's energies can be several meV off.", "The runs in the list of orders had another structure, spin state or filling of the orbitals than the ground state, so their energies don't measure the coupling of its spins.", "The magnetic order is undecided, since the lowest states are too close to rank with confidence. One of them has a net moment of 2.0 μB per formula unit, and the values are for another. Spins are opposed in 1/3 of the Os–Os pairs at 6.43 Å and in 2/3 at 8.39 Å. The spins form alternating (101) layers, 6.3 Å apart. With its spins parallel, the net moment is 2.00 μB per formula unit, which counts the spin outside the spheres too.", "This is the lowest state found from 12 collinear starts. The list's distances and energies, per Os, are from rougher runs with fewer k-points, on one structure close to the final one. With the two compared states relaxed and with the full k-points, this state lies 0.3 meV per Os below parallel spins. In the rougher runs, an opposed order at −0.3 meV per Os has a gap in r²SCAN that is 0.10 eV wider than parallel spins'. The list leaves out further states, from +2.6 up.", "Parallel spins gain 58 meV per Os on leaving the crystal's symmetry, under which the electrons share a degenerate level's orbitals equally. That comes from filling some of those orbitals rather than others, together with the distortion, and mostly from the filling if the atoms hardly move. The comparison of the orders allows for it.", "A distortion to a lower symmetry strains the crystal by up to 0.7% and shifts atoms by up to 0.05 Å, which is averaged out in the structure that is given. Before that averaging, Os has 6 O (4 at 1.92 and 2 at 1.98 Å).", "The ground state's band edges weren't searched for again with spin–orbit coupling, so its gap with that may be too wide.", "Without a U, the gap in r²SCAN of a compound with moments on an open d shell can be several times too narrow."]}}